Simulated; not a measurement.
{"formula": "Rh2PdSn4", "space_group": "R-3m", "property": "Bader charges", "method": {"name": "r²SCAN, with Bader's analysis of the density", "program": "our DFT code", "known_error": "In our tests on over 100 crystals, our DFT code's and VASP's mean charges of an element differed by 0.01 e in the median, and by about 0.3 e at most, in perchlorates, where our DFT code's match a calculation with all the electrons."}, "notes": ["Sites are numbered by element in the order of the structure's list, and are given only where an element's atoms differ by 0.05 e or more.", "A Bader charge is not an oxidation state: in a salt it's usually smaller, and in an alloy it also counts how the atoms share the space.", "Our own script averages the atoms' charges, and gives any maximum of the density on a bond between two like atoms of a non-metal or metalloid to those atoms.", "Electrons between the atoms, as in an electride, count as an atom's unless the density has a maximum there.", "The values leave out spin–orbit coupling."], "structure": {"cell": {"a": 4.164, "c": 28.471}, "sites": [["Rh", "6c", 0, 0, 0.0976], ["Pd", "3a", 0, 0, 0], ["Sn", "6c", 0, 0, 0.1982], ["Sn", "6c", 0, 0, 0.3824]], "relaxed_in": "r²SCAN", "starting_structure": "a calculated one from the Alexandria database"}, "values": {"mean_charges_e": {"Rh": -0.86, "Pd": -0.59, "Sn": 0.58}, "charges_of_unlike_sites_e": {"Sn1": 0.55, "Sn2": 0.61}, "mean_basin_volumes_Å3": {"Rh": 20.2, "Pd": 20.1, "Sn": 20.5}}, "ground_state": {"method": "r²SCAN", "program": "our DFT code", "energy_above_hull_meV_per_atom": 44, "magnetic_order": "none"}, "run_times": {"this_property": ["Our DFT code, r²SCAN single point with Bader charges (7 atoms, 722 k-points): 22 s on 4 vCPUs (AMD EPYC)."]}}